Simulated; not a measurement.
{"material": "MoP on Si(110)", "family": "metallic compounds on silicon and germanium", "design": {"semiconductor": "Si", "face": "(110)", "contact": "MoP"}, "name": "MoP on Si(110)", "semiconductor": "Si", "semiconductor_face": "(110)", "contact": "MoP", "contact_structure": "relaxed from COD 1539074", "contact_space_group": "P-6m2", "spin": "none, so any magnetic order is left out", "terminating_element": null, "segregated_element": null, "method": "Periodic cells of alternating semiconductor and contact, each with two interfaces and its own orientation of the contact, which takes the strain. The learned potential PET-MAD chose each cell's endings and arrangement. Our DFT code then relaxed all but the semiconductor's middle in r²SCAN (PAW, 480 eV). A barrier joins r²SCAN's Fermi level to the bulk's HSE06 band edges through the electrostatic potential in that middle, with spin–orbit coupling in the valence edge. It and the interface energy are means of the cell's two interfaces. The interface energy is against the bulk semiconductor and the strained contact, whose strain energy is the learned potential's, at the chemical potentials given, which are in the middle of any range that is left free, and against the pure element for any added atoms. That with no reservoir has each cell at the potentials that favour it least, of those that the two crystals allow. A relaxation has settled once its forces are under 0.12 eV/Å and the next step promises under 0.03 eV, or once they are under 0.35 eV/Å and two steps have gained under 0.03 eV.", "check_against_measurements": {"summary": "This method failed its comparison with measurements on such contacts. Against published barriers of 12 compound contacts on Si and Ge, half of them sputtered nitrides and most with one reading, it was 0.30 eV off (root mean square). The difference between two contacts was 0.36 eV off, which is worse than the 0.26 eV of predicting none, and had the right sign in only 7 of 18 pairs that differ by 0.2 eV or more. Three of the nitrides, including the worst miss, had an amorphous layer at the interface, which the calculation lacks, but it fails without them too. SiGe and interface energies are unchecked. So these values are this method's, and aren't known to be a real contact's.", "properties": {}}, "notes": ["every interface is clean and at 0 K; the search lets the outer 3 to 4 Å of each crystal mix, which for a reactive metal can take up most or all of the contact, as that may be only 11 Å thick", "the search is short and can miss the lowest arrangement, and the barriers have no image lowering or band bending", "the k-mesh is shifted to leave out the zone's centre, so states at a band's very edge aren't sampled; a negative barrier means that the Fermi level lies in the band, and its size is rough", "VASP supplied the band edges' small steps from the k-mesh to the true extrema, and the spin–orbit shift"], "caution": "Some of these results are doubtful; see the notes after them.", "electron_barrier_eV": 0.33, "hole_barrier_eV": 0.79, "hse06_band_gap_eV": 1.12, "interface_energy_J_per_m2": 1.41, "interface_energy_with_no_reservoir_J_per_m2": 1.75, "values_are": "means over the cells", "cells_without_a_result": 0, "barrier_standard_error_eV": 0.12, "barrier_standard_error_is": "from these cells' scatter", "chemical_potentials_against_the_elements_eV": {"Si": 0.0, "Mo": -0.71, "P": -0.71}, "cells": [{"contact_face": "(10-10)", "contact_strains_percent": [3.0, -1.3], "area_angstrom2": 62.8, "formula": "Mo24P30Si84", "electron_barrier_eV": 0.29, "hole_barrier_eV": 0.83, "interface_energy_J_per_m2": 1.38, "rough_electron_barriers_at_the_semiconductors_upper_and_lower_faces_from_the_field_in_its_middle_eV": [0.02, 0.55], "k_mesh": [4, 4, 1], "largest_force_eV_per_angstrom": 0.091, "relaxation_settled": true, "thickest_mixed_layer_angstrom": 0.0, "contact_atoms": 54, "contact_atoms_over_3.6_angstrom_from_the_semiconductors": 41, "structure_from_the_learned_potential": {"lattice_angstrom": [[3.846, 5.44, 0.0], [-7.693, 5.44, 0.0], [-3.548, 0.437, 40.041]], "species": ["P", "P", "P", "P", "P", "P", "Mo", "Mo", "Mo", "Mo", "Mo", "Mo", "P", "P", "P", "P", "P", "P", "Si", "Si", "Si", "Si", "Si", "Si", "Si", "Si", "Si", "Si", "Si", "Si", "Si", "Si", "Si", "Si", "Si", "Si", "Si", "Si", "Si", "Si", "Si", "Si", "Si", "Si", "Si", "Si", "Si", "Si", "Si", "Si", "Si", "Si", "Si", "Si", "Si", "Si", "Si", "Si", "Si", "Si", "Si", "Si", "Si", "Si", "Si", "Si", "Si", "Si", "Si", "Si", "Si", "Si", "Si", "Si", "Si", "Si", "Si", "Si", "Si", "Si", "Si", "Si", "Si", "Si", "Si", "Si", "Si", "Si", "Si", "Si", "Si", "Si", "Si", "Si", "Si", "Si", "Si", "Si", "Si", "Si", "Si", "Si", "P", "P", "P", "P", "P", "P", "Mo", "Mo", "Mo", "Mo", "Mo", "Mo", "P", "P", "P", "P", "P", "P", "Mo", "Mo", "Mo", "Mo", "Mo", "Mo", "P", "P", "P", "P", "P", "P", "Mo", "Mo", "Mo", "Mo", "Mo", "Mo"], "cartesian_positions_angstrom": [[-0.953, 8.842, -16.497], [-2.876, 6.124, -16.501], [-0.312, 4.304, -16.495], [-5.437, 7.945, -16.494], [-7.363, 5.238, -16.485], [1.612, 7.01, -16.485], [-6.035, 4.381, -14.678], [0.284, 7.866, -14.678], [-1.59, 5.22, -14.667], [-4.158, 7.03, -14.666], [0.972, 3.404, -14.663], [2.895, 6.126, -14.637], [-1.355, 2.903, -13.707], [-4.395, 9.351, -13.707], [-1.943, 7.49, -13.659], [-3.808, 4.762, -13.66], [-6.363, 6.679, -13.527], [0.614, 5.574, -13.529], [1.688, 2.46, -11.499], [0.256, 4.36, -11.5], [-1.906, 8.143, -11.486], [-3.841, 4.113, -11.486], [-1.726, 3.092, -11.478], [-4.021, 9.163, -11.477], [3.747, 5.319, -9.676], [-1.803, 1.495, -9.675], [-3.858, 5.481, -9.598], [-1.892, 6.772, -9.597], [-5.885, 6.66, -9.551], [0.136, 5.594, -9.55], [1.879, 2.666, -7.678], [0.058, 4.145, -7.678], [-1.921, 8.167, -7.698], [-1.863, 2.789, -7.706], [-3.836, 4.082, -7.7], [-3.894, 9.461, -7.708], [-1.921, 6.806, -5.772], [-5.783, 6.769, -5.752], [-1.899, 1.388, -5.788], [-3.841, 5.439, -5.771], [-0.016, -0.024, -5.787], [0.02, 5.475, -5.75], [-3.846, 4.08, -3.846], [-3.846, 9.519, -3.846], [0.0, 4.08, -3.846], [-1.923, 8.159, -3.846], [1.923, 2.72, -3.846], [-1.923, 2.72, -3.846], [-1.923, 6.8, -1.923], [-5.77, 6.8, -1.923], [-1.923, 1.36, -1.923], [-3.846, 5.44, -1.923], [0.0, 0.0, -1.923], [0.0, 5.44, -1.923], [-3.846, 4.08, 0.0], [-3.846, 9.519, 0.0], [0.0, 4.08, 0.0], [-1.923, 8.159, 0.0], [1.923, 2.72, 0.0], [-1.923, 2.72, 0.0], [-1.923, 6.8, 1.923], [-5.77, 6.8, 1.923], [-1.923, 1.36, 1.923], [-3.846, 5.44, 1.923], [0.0, 0.0, 1.923], [0.0, 5.44, 1.923], [-3.846, 4.08, 3.846], [-3.846, 9.519, 3.846], [0.0, 4.08, 3.846], [-1.923, 8.159, 3.846], [1.923, 2.72, 3.846], [-1.923, 2.72, 3.846], [-1.927, 6.8, 5.783], [-5.769, 6.797, 5.766], [-1.93, 1.353, 5.759], [-3.85, 5.436, 5.784], [-0.0, 0.003, 5.76], [-0.008, 5.438, 5.768], [-3.844, 9.516, 7.673], [-0.013, 4.064, 7.68], [-1.939, 2.713, 7.676], [1.922, 2.726, 7.681], [-3.855, 4.079, 7.723], [-1.927, 8.15, 7.726], [-7.689, 5.451, 9.574], [1.9, 6.772, 9.574], [-5.773, 6.814, 9.605], [-0.017, 5.41, 9.608], [-3.865, 5.446, 9.661], [-1.927, 6.776, 9.66], [-3.815, 9.522, 11.476], [-1.979, 2.694, 11.479], [-5.748, 8.182, 11.523], [-0.046, 4.034, 11.522], [-3.858, 4.079, 11.59], [-1.936, 8.137, 11.59], [1.858, 6.651, 13.281], [0.042, 0.12, 13.283], [-5.704, 6.853, 13.455], [-0.087, 5.357, 13.458], [-1.608, 7.159, 13.737], [-4.185, 5.052, 13.74], [-0.977, 8.826, 15.133], [-2.897, 6.108, 15.231], [-3.993, 10.053, 15.281], [-1.805, 2.154, 15.281], [-5.276, 8.192, 15.297], [-0.525, 4.018, 15.298], [-3.485, 2.542, 17.036], [-2.311, 9.669, 17.036], [2.871, 6.104, 17.066], [-4.158, 7.029, 17.114], [-1.641, 5.18, 17.115], [0.947, 3.384, 17.143], [0.636, 5.694, 17.922], [-6.43, 6.515, 17.923], [-1.904, 7.468, 17.937], [-3.892, 4.741, 17.938], [-4.506, 9.274, 18.01], [-1.29, 2.935, 18.011], [-3.214, 8.363, 19.841], [-5.15, 5.642, 19.828], [1.904, 4.752, 19.842], [-0.006, 2.021, 19.843], [-0.649, 6.566, 19.828], [-2.585, 3.844, 19.842], [-2.9, 6.104, 20.751], [-0.978, 8.824, 20.756], [-5.461, 7.915, 20.756], [-3.54, 10.633, 20.759], [-0.334, 4.298, 20.754], [1.591, 7.018, 20.759], [-2.261, 9.722, 22.633], [-4.18, 7.008, 22.628], [2.873, 6.111, 22.633], [0.952, 3.395, 22.629], [0.308, 7.922, 22.632], [-1.615, 5.199, 22.627]]}, "structure_relaxed_in_r2scan": {"lattice_angstrom": [[3.846, 5.44, 0.0], [-7.693, 5.44, 0.0], [-3.546, 0.435, 40.051]], "species": ["P", "P", "P", "P", "P", "P", "Mo", "Mo", "Mo", "Mo", "Mo", "Mo", "P", "P", "P", "P", "P", "P", "Si", "Si", "Si", "Si", "Si", "Si", "Si", "Si", "Si", "Si", "Si", "Si", "Si", "Si", "Si", "Si", "Si", "Si", "Si", "Si", "Si", "Si", "Si", "Si", "Si", "Si", "Si", "Si", "Si", "Si", "Si", "Si", "Si", "Si", "Si", "Si", "Si", "Si", "Si", "Si", "Si", "Si", "Si", "Si", "Si", "Si", "Si", "Si", "Si", "Si", "Si", "Si", "Si", "Si", "Si", "Si", "Si", "Si", "Si", "Si", "Si", "Si", "Si", "Si", "Si", "Si", "Si", "Si", "Si", "Si", "Si", "Si", "Si", "Si", "Si", "Si", "Si", "Si", "Si", "Si", "Si", "Si", "Si", "Si", "P", "P", "P", "P", "P", "P", "Mo", "Mo", "Mo", "Mo", "Mo", "Mo", "P", "P", "P", "P", "P", "P", "Mo", "Mo", "Mo", "Mo", "Mo", "Mo", "P", "P", "P", "P", "P", "P", "Mo", "Mo", "Mo", "Mo", "Mo", "Mo"], "cartesian_positions_angstrom": [[-0.954, 8.842, -16.522], [-2.876, 6.126, -16.537], [-0.314, 4.301, -16.534], [-5.437, 7.95, -16.532], [-7.356, 5.241, -16.516], [1.601, 7.007, -16.515], [-6.027, 4.391, -14.702], [0.269, 7.853, -14.7], [-1.594, 5.225, -14.698], [-4.159, 7.026, -14.702], [0.971, 3.41, -14.697], [2.891, 6.124, -14.668], [-1.351, 2.907, -13.719], [-4.407, 9.34, -13.719], [-1.944, 7.482, -13.644], [-3.811, 4.762, -13.647], [-6.347, 6.688, -13.495], [0.593, 5.564, -13.49], [1.704, 2.457, -11.495], [0.23, 4.359, -11.49], [-1.91, 8.145, -11.473], [-3.847, 4.104, -11.475], [-1.735, 3.063, -11.477], [-4.02, 9.188, -11.478], [3.745, 5.32, -9.668], [-1.812, 1.49, -9.668], [-3.862, 5.478, -9.593], [-1.898, 6.772, -9.591], [-5.882, 6.665, -9.541], [0.123, 5.586, -9.536], [1.877, 2.662, -7.67], [0.055, 4.143, -7.669], [-1.925, 8.165, -7.702], [-1.866, 2.787, -7.708], [-3.837, 4.081, -7.704], [-3.896, 9.46, -7.71], [-1.923, 6.808, -5.773], [-5.785, 6.768, -5.749], [-1.9, 1.391, -5.788], [-3.842, 5.434, -5.773], [-0.018, -0.028, -5.787], [0.02, 5.473, -5.747], [-3.846, 4.08, -3.846], [-3.846, 9.519, -3.846], [0.0, 4.08, -3.846], [-1.923, 8.159, -3.846], [1.923, 2.72, -3.846], [-1.923, 2.72, -3.846], [-1.923, 6.8, -1.923], [-5.77, 6.8, -1.923], [-1.923, 1.36, -1.923], [-3.846, 5.44, -1.923], [0.0, 0.0, -1.923], [0.0, 5.44, -1.923], [-3.846, 4.08, 0.0], [-3.846, 9.519, 0.0], [0.0, 4.08, 0.0], [-1.923, 8.159, 0.0], [1.923, 2.72, 0.0], [-1.923, 2.72, 0.0], [-1.923, 6.8, 1.923], [-5.77, 6.8, 1.923], [-1.923, 1.36, 1.923], [-3.846, 5.44, 1.923], [0.0, 0.0, 1.923], [0.0, 5.44, 1.923], [-3.846, 4.08, 3.846], [-3.846, 9.519, 3.846], [0.0, 4.08, 3.846], [-1.923, 8.159, 3.846], [1.923, 2.72, 3.846], [-1.923, 2.72, 3.846], [-1.926, 6.802, 5.782], [-5.767, 6.8, 5.768], [-1.93, 1.353, 5.76], [-3.85, 5.433, 5.783], [0.001, 0.001, 5.762], [-0.008, 5.434, 5.769], [-3.84, 9.521, 7.679], [-0.012, 4.065, 7.684], [-1.939, 2.708, 7.678], [1.925, 2.726, 7.684], [-3.853, 4.082, 7.724], [-1.925, 8.149, 7.723], [-7.685, 5.454, 9.584], [1.902, 6.774, 9.584], [-5.768, 6.823, 9.613], [-0.015, 5.405, 9.614], [-3.86, 5.448, 9.656], [-1.923, 6.78, 9.655], [-3.804, 9.529, 11.486], [-1.982, 2.694, 11.488], [-5.745, 8.186, 11.535], [-0.041, 4.038, 11.534], [-3.852, 4.091, 11.592], [-1.934, 8.133, 11.593], [1.872, 6.67, 13.309], [0.032, 0.11, 13.309], [-5.708, 6.853, 13.466], [-0.08, 5.366, 13.467], [-1.612, 7.162, 13.751], [-4.179, 5.055, 13.752], [-0.973, 8.828, 15.107], [-2.896, 6.108, 15.237], [-4.024, 10.039, 15.302], [-1.766, 2.179, 15.303], [-5.297, 8.174, 15.301], [-0.495, 4.044, 15.301], [-3.485, 2.554, 17.02], [-2.307, 9.661, 17.02], [2.874, 6.109, 17.072], [-4.162, 7.028, 17.12], [-1.632, 5.187, 17.12], [0.95, 3.388, 17.15], [0.64, 5.71, 17.917], [-6.432, 6.506, 17.917], [-1.907, 7.472, 17.946], [-3.885, 4.74, 17.947], [-4.495, 9.27, 18.018], [-1.298, 2.944, 18.02], [-3.208, 8.368, 19.832], [-5.152, 5.64, 19.8], [1.907, 4.759, 19.819], [-0.007, 2.016, 19.818], [-0.641, 6.574, 19.801], [-2.588, 3.843, 19.834], [-2.896, 6.108, 20.736], [-0.976, 8.826, 20.746], [-5.458, 7.918, 20.738], [-3.541, 10.636, 20.749], [-0.335, 4.294, 20.736], [1.594, 7.016, 20.748], [-2.258, 9.726, 22.616], [-4.182, 7.004, 22.601], [2.874, 6.111, 22.615], [0.954, 3.394, 22.611], [0.302, 7.912, 22.612], [-1.608, 5.208, 22.603]]}}, {"contact_face": "(0001)", "contact_strains_percent": [-0.9, -2.9], "area_angstrom2": 104.6, "formula": "Mo48P60Si130", "electron_barrier_eV": 0.04, "hole_barrier_eV": 1.08, "interface_energy_J_per_m2": 1.5, "k_mesh": [4, 2, 1], "largest_force_eV_per_angstrom": 0.118, "relaxation_settled": true, "thickest_mixed_layer_angstrom": 0.0, "contact_atoms": 108, "contact_atoms_over_3.6_angstrom_from_the_semiconductors": 84, "structure_from_the_learned_potential": {"lattice_angstrom": [[-7.693, 5.44, 0.0], [-3.846, -10.879, 0.0], [2.863, -4.093, 40.019]], "species": ["P", "P", "P", "P", "P", "P", "P", "P", "P", "P", "P", "P", "Mo", "Mo", "Mo", "Mo", "Mo", "Mo", "Mo", "Mo", "Mo", "Mo", "Mo", "Mo", "P", "P", "P", "P", "P", "P", "P", "P", "P", "P", "P", "P", "Si", "Si", "Si", "Si", "Si", "Si", "Si", "Si", "Si", "Si", "Si", "Si", "Si", "Si", "Si", "Si", "Si", "Si", "Si", "Si", "Si", "Si", "Si", "Si", "Si", "Si", "Si", "Si", "Si", "Si", "Si", "Si", "Si", "Si", "Si", "Si", "Si", "Si", "Si", "Si", "Si", "Si", "Si", "Si", "Si", "Si", "Si", "Si", "Si", "Si", "Si", "Si", "Si", "Si", "Si", "Si", "Si", "Si", "Si", "Si", "Si", "Si", "Si", "Si", "Si", "Si", "Si", "Si", "Si", "Si", "Si", "Si", "Si", "Si", "Si", "Si", "Si", "Si", "Si", "Si", "Si", "Si", "Si", "Si", "Si", "Si", "Si", "Si", "Si", "Si", "Si", "Si", "Si", "Si", "Si", "Si", "Si", "Si", "Si", "Si", "Si", "Si", "Si", "Si", "Si", "Si", "Si", "Si", "Si", "Si", "Si", "Si", "Si", "Si", "Si", "Si", "Si", "Si", "Si", "Si", "Si", "Si", "Si", "Si", "Si", "Si", "Si", "Si", "Si", "Si", "P", "P", "P", "P", "P", "P", "P", "P", "P", "P", "P", "P", "Mo", "Mo", "Mo", "Mo", "Mo", "Mo", "Mo", "Mo", "Mo", "Mo", "Mo", "Mo", "P", "P", "P", "P", "P", "P", "P", "P", "P", "P", "P", "P", "Mo", "Mo", "Mo", "Mo", "Mo", "Mo", "Mo", "Mo", "Mo", "Mo", "Mo", "Mo", "P", "P", "P", "P", "P", "P", "P", "P", "P", "P", "P", "P", "Mo", "Mo", "Mo", "Mo", "Mo", "Mo", "Mo", "Mo", "Mo", "Mo", "Mo", "Mo"], "cartesian_positions_angstrom": [[-5.947, -4.963, -16.804], [-3.378, -6.763, -16.802], [-8.526, -3.166, -16.797], [-3.712, -9.967, -16.796], [-6.264, -8.179, -16.791], [-3.031, -3.622, -16.778], [-8.794, -6.33, -16.783], [-2.781, -0.454, -16.766], [-8.172, 0.017, -16.766], [-7.854, 3.205, -16.756], [-5.627, -1.826, -16.76], [-5.319, 1.371, -16.746], [-5.224, -6.636, -15.232], [-10.372, -3.014, -15.219], [-6.742, 4.744, -15.182], [-7.481, -1.691, -15.17], [-4.838, -3.527, -15.18], [-1.673, 1.007, -15.172], [-2.01, -2.094, -15.154], [-7.746, -4.812, -15.168], [-4.217, 2.868, -15.152], [-4.607, -0.303, -15.118], [-2.27, -5.277, -15.127], [-7.127, 1.53, -15.104], [-5.672, -1.951, -13.682], [-7.852, 3.339, -13.677], [-3.459, -6.74, -13.693], [-6.192, -8.209, -13.681], [-8.641, -3.178, -13.613], [-8.692, -6.302, -13.592], [-3.687, -9.939, -13.576], [-5.924, -5.004, -13.576], [-2.945, -3.618, -13.549], [-2.837, -0.482, -13.544], [-5.333, 1.457, -13.526], [-8.121, -0.052, -13.531], [-5.88, -7.964, -11.479], [-3.726, -6.993, -11.488], [-5.716, -2.144, -11.462], [-7.763, 3.515, -11.457], [-7.929, -6.788, -11.451], [-9.332, -2.671, -11.45], [-3.571, -1.177, -11.407], [-5.691, 2.399, -11.408], [-2.15, -2.992, -11.398], [-7.741, -0.965, -11.395], [-7.674, 5.368, -9.821], [-5.762, -3.989, -9.814], [-5.698, -9.492, -9.67], [-3.903, -5.47, -9.668], [-9.596, -4.113, -9.635], [-7.685, -5.372, -9.627], [-3.714, 0.045, -9.462], [-2.037, -4.143, -9.426], [-5.697, 1.266, -9.423], [-7.728, 0.128, -9.398], [-7.687, 4.117, -7.768], [-5.756, -2.744, -7.762], [-9.661, -2.73, -7.712], [-7.634, -6.771, -7.712], [-5.738, -8.174, -7.703], [-3.876, -6.785, -7.702], [-5.736, 2.791, -7.665], [-7.704, -1.42, -7.662], [-1.923, -2.687, -7.617], [-3.835, -1.376, -7.622], [-5.76, -4.068, -5.794], [-5.774, 1.382, -5.768], [-1.904, -4.096, -5.745], [-5.766, -9.526, -5.772], [-9.623, -4.084, -5.779], [-3.858, 0.022, -5.743], [-7.678, -5.428, -5.774], [-0.001, -0.007, -5.793], [-3.844, -5.43, -5.771], [-7.68, -0.015, -5.765], [-3.846, -1.36, -3.846], [-7.693, -6.8, -3.846], [-7.693, 4.08, -3.846], [-3.846, -6.8, -3.846], [-7.693, -1.36, -3.846], [-5.77, -8.159, -3.846], [-5.77, -2.72, -3.846], [-9.616, -2.72, -3.846], [-1.923, -2.72, -3.846], [-5.77, 2.72, -3.846], [-5.77, -9.519, -1.923], [-5.77, -4.08, -1.923], [-9.616, -4.08, -1.923], [-1.923, -4.08, -1.923], [-5.77, 1.36, -1.923], [-3.846, -5.44, -1.923], [-3.846, 0.0, -1.923], [-7.693, 0.0, -1.923], [0.0, 0.0, -1.923], [-7.693, -5.44, -1.923], [-3.846, -6.8, 0.0], [-3.846, -1.36, 0.0], [-7.693, -1.36, 0.0], [-7.693, 4.08, 0.0], [-7.693, -6.8, 0.0], [-1.923, -2.72, 0.0], [-5.77, -8.159, 0.0], [-5.77, 2.72, 0.0], [-9.616, -2.72, 0.0], [-5.77, -2.72, 0.0], [-1.923, -4.08, 1.923], [-5.77, -9.519, 1.923], [-5.77, 1.36, 1.923], [-9.616, -4.08, 1.923], [-5.77, -4.08, 1.923], [0.0, 0.0, 1.923], [-3.846, -5.44, 1.923], [-7.693, -5.44, 1.923], [-7.693, 0.0, 1.923], [-3.846, 0.0, 1.923], [-7.693, 4.08, 3.846], [-3.846, -6.8, 3.846], [-7.693, -6.8, 3.846], [-7.693, -1.36, 3.846], [-3.846, -1.36, 3.846], [-9.616, -2.72, 3.846], [-1.923, -2.72, 3.846], [-5.77, -2.72, 3.846], [-5.77, 2.72, 3.846], [-5.77, -8.159, 3.846], [-9.605, -4.1, 5.744], [-1.927, -4.09, 5.771], [-5.781, -4.062, 5.767], [-5.785, 1.351, 5.777], [-5.768, -9.513, 5.792], [-7.702, -0.012, 5.795], [-0.006, 0.004, 5.773], [-3.839, 0.007, 5.776], [-7.687, -5.459, 5.766], [-3.866, -5.422, 5.744], [-3.85, -6.826, 7.619], [-9.63, -2.696, 7.619], [-7.719, -6.869, 7.662], [-5.75, -2.658, 7.666], [-7.738, 4.084, 7.701], [-1.906, -2.745, 7.706], [-3.801, -1.341, 7.712], [-5.829, 2.7, 7.713], [-5.771, -8.194, 7.764], [-7.701, -1.334, 7.769], [-7.75, -5.325, 9.4], [-5.718, -4.188, 9.421], [-9.751, -4.156, 9.426], [-3.735, -5.408, 9.46], [-3.855, 0.054, 9.629], [-5.769, 1.31, 9.633], [-0.078, -0.044, 9.667], [-1.872, -4.068, 9.671], [-5.78, -9.44, 9.814], [-7.694, -0.086, 9.822], [-7.766, -6.422, 11.394], [-9.868, -3.003, 11.398], [-5.716, -3.059, 11.408], [-3.597, -6.629, 11.406], [-5.511, 2.75, 11.449], [-4.105, -1.366, 11.451], [-7.785, -1.939, 11.456], [-5.74, -7.596, 11.461], [-7.596, 3.869, 11.484], [-2.056, -2.544, 11.482], [-8.146, -5.504, 13.529], [-5.358, -3.997, 13.528], [-2.862, -5.935, 13.546], [-10.661, -3.632, 13.55], [-2.105, 0.42, 13.58], [-7.562, 0.923, 13.582], [-4.873, -0.877, 13.594], [-4.817, 2.245, 13.612], [-2.372, -2.785, 13.684], [-7.329, 4.124, 13.692], [-7.876, -2.116, 13.678], [-5.694, -7.402, 13.683], [-7.15, -3.923, 15.103], [-9.99, -5.292, 15.124], [-4.63, -5.756, 15.12], [-4.243, -2.584, 15.154], [-3.926, 0.612, 15.169], [-9.726, -2.108, 15.154], [-1.699, -4.445, 15.179], [-4.863, -8.979, 15.179], [-7.505, -7.144, 15.166], [-6.771, -0.711, 15.187], [-6.549, 2.41, 15.22], [-1.402, -1.212, 15.231], [-5.343, -4.081, 16.746], [-5.65, -7.279, 16.757], [-7.878, -2.25, 16.756], [-8.196, -5.436, 16.763], [-2.804, -5.91, 16.766], [-4.972, -0.904, 16.783], [-10.747, -3.638, 16.776], [-2.443, -2.754, 16.793], [-7.583, 0.899, 16.797], [-4.703, 2.26, 16.797], [-7.248, 4.1, 16.8], [-2.124, 0.462, 16.802], [-3.938, 0.598, 18.407], [-6.517, 2.407, 18.411], [-6.817, -0.764, 18.4], [-7.142, -3.93, 18.382], [-7.468, -7.109, 18.385], [-1.382, -1.222, 18.408], [-1.711, -4.41, 18.406], [-9.707, -2.122, 18.384], [-10.017, -5.293, 18.389], [-4.266, -2.586, 18.395], [-4.598, -5.753, 18.381], [-4.891, -8.923, 18.398], [-2.112, 0.448, 20.011], [-4.689, 2.267, 20.011], [-5.003, -0.91, 20.018], [-5.321, -4.082, 20.005], [-5.651, -7.251, 20.0], [-7.254, 4.076, 20.014], [-7.582, 0.894, 20.016], [-7.883, -2.262, 20.003], [-8.204, -5.436, 20.002], [-2.448, -2.729, 20.016], [-2.774, -5.904, 20.009], [-10.763, -3.624, 20.003], [-3.931, 0.596, 21.622], [-6.517, 2.391, 21.621], [-6.823, -0.764, 21.637], [-7.13, -3.93, 21.621], [-7.474, -7.107, 21.608], [-1.381, -1.229, 21.634], [-1.716, -4.398, 21.638], [-9.698, -2.123, 21.618], [-10.031, -5.297, 21.608], [-4.26, -2.574, 21.641], [-4.583, -5.75, 21.625], [-4.897, -8.919, 21.611]]}, "structure_relaxed_in_r2scan": {"lattice_angstrom": [[-7.693, 5.44, 0.0], [-3.846, -10.879, 0.0], [2.869, -4.091, 39.957]], "species": ["P", "P", "P", "P", "P", "P", "P", "P", "P", "P", "P", "P", "Mo", "Mo", "Mo", "Mo", "Mo", "Mo", "Mo", "Mo", "Mo", "Mo", "Mo", "Mo", "P", "P", "P", "P", "P", "P", "P", "P", "P", "P", "P", "P", "Si", "Si", "Si", "Si", "Si", "Si", "Si", "Si", "Si", "Si", "Si", "Si", "Si", "Si", "Si", "Si", "Si", "Si", "Si", "Si", "Si", "Si", "Si", "Si", "Si", "Si", "Si", "Si", "Si", "Si", "Si", "Si", "Si", "Si", "Si", "Si", "Si", "Si", "Si", "Si", "Si", "Si", "Si", "Si", "Si", "Si", "Si", "Si", "Si", "Si", "Si", "Si", "Si", "Si", "Si", "Si", "Si", "Si", "Si", "Si", "Si", "Si", "Si", "Si", "Si", "Si", "Si", "Si", "Si", "Si", "Si", "Si", "Si", "Si", "Si", "Si", "Si", "Si", "Si", "Si", "Si", "Si", "Si", "Si", "Si", "Si", "Si", "Si", "Si", "Si", "Si", "Si", "Si", "Si", "Si", "Si", "Si", "Si", "Si", "Si", "Si", "Si", "Si", "Si", "Si", "Si", "Si", "Si", "Si", "Si", "Si", "Si", "Si", "Si", "Si", "Si", "Si", "Si", "Si", "Si", "Si", "Si", "Si", "Si", "Si", "Si", "Si", "Si", "Si", "Si", "P", "P", "P", "P", "P", "P", "P", "P", "P", "P", "P", "P", "Mo", "Mo", "Mo", "Mo", "Mo", "Mo", "Mo", "Mo", "Mo", "Mo", "Mo", "Mo", "P", "P", "P", "P", "P", "P", "P", "P", "P", "P", "P", "P", "Mo", "Mo", "Mo", "Mo", "Mo", "Mo", "Mo", "Mo", "Mo", "Mo", "Mo", "Mo", "P", "P", "P", "P", "P", "P", "P", "P", "P", "P", "P", "P", "Mo", "Mo", "Mo", "Mo", "Mo", "Mo", "Mo", "Mo", "Mo", "Mo", "Mo", "Mo"], "cartesian_positions_angstrom": [[-5.951, -4.965, -16.794], [-3.388, -6.765, -16.778], [-8.549, -3.17, -16.784], [-3.721, -9.964, -16.79], [-6.268, -8.184, -16.768], [-3.04, -3.622, -16.762], [-8.801, -6.332, -16.771], [-2.795, -0.453, -16.75], [-8.176, 0.01, -16.748], [-7.861, 3.213, -16.731], [-5.634, -1.835, -16.731], [-5.33, 1.371, -16.728], [-5.245, -6.628, -15.206], [-10.394, -3.021, -15.195], [-6.746, 4.766, -15.166], [-7.502, -1.7, -15.161], [-4.844, -3.548, -15.157], [-1.678, 0.992, -15.157], [-2.032, -2.097, -15.144], [-7.752, -4.814, -15.164], [-4.232, 2.87, -15.144], [-4.625, -0.299, -15.107], [-2.274, -5.272, -15.126], [-7.14, 1.53, -15.096], [-5.683, -1.956, -13.678], [-7.86, 3.347, -13.679], [-3.465, -6.736, -13.685], [-6.204, -8.22, -13.673], [-8.644, -3.201, -13.599], [-8.704, -6.281, -13.577], [-3.7, -9.933, -13.526], [-5.947, -5.011, -13.523], [-2.959, -3.632, -13.526], [-2.841, -0.467, -13.528], [-5.345, 1.449, -13.512], [-8.138, -0.048, -13.516], [-5.869, -7.969, -11.479], [-3.724, -6.98, -11.484], [-5.716, -2.157, -11.468], [-7.757, 3.525, -11.465], [-7.906, -6.771, -11.473], [-9.346, -2.7, -11.462], [-3.569, -1.177, -11.422], [-5.676, 2.409, -11.42], [-2.153, -2.994, -11.416], [-7.755, -0.982, -11.41], [-7.682, 5.364, -9.834], [-5.754, -3.988, -9.823], [-5.706, -9.489, -9.672], [-3.893, -5.469, -9.661], [-9.597, -4.124, -9.632], [-7.674, -5.377, -9.628], [-3.72, 0.04, -9.468], [-2.026, -4.136, -9.43], [-5.7, 1.266, -9.438], [-7.728, 0.116, -9.411], [-7.682, 4.116, -7.776], [-5.751, -2.751, -7.766], [-9.659, -2.733, -7.716], [-7.628, -6.777, -7.717], [-5.732, -8.176, -7.702], [-3.874, -6.789, -7.7], [-5.733, 2.787, -7.675], [-7.7, -1.425, -7.67], [-1.916, -2.684, -7.622], [-3.835, -1.379, -7.626], [-5.758, -4.069, -5.793], [-5.772, 1.382, -5.773], [-1.903, -4.094, -5.749], [-5.764, -9.528, -5.774], [-9.621, -4.084, -5.78], [-3.857, 0.019, -5.747], [-7.675, -5.432, -5.778], [0.003, -0.011, -5.796], [-3.841, -5.433, -5.774], [-7.678, -0.018, -5.771], [-3.846, -1.36, -3.846], [-7.693, -6.8, -3.846], [-7.693, 4.08, -3.846], [-3.846, -6.8, -3.846], [-7.693, -1.36, -3.846], [-5.77, -8.159, -3.846], [-5.77, -2.72, -3.846], [-9.616, -2.72, -3.846], [-1.923, -2.72, -3.846], [-5.77, 2.72, -3.846], [-5.77, -9.519, -1.923], [-5.77, -4.08, -1.923], [-9.616, -4.08, -1.923], [-1.923, -4.08, -1.923], [-5.77, 1.36, -1.923], [-3.846, -5.44, -1.923], [-3.846, 0.0, -1.923], [-7.693, 0.0, -1.923], [0.0, 0.0, -1.923], [-7.693, -5.44, -1.923], [-3.846, -6.8, 0.0], [-3.846, -1.36, 0.0], [-7.693, -1.36, 0.0], [-7.693, 4.08, 0.0], [-7.693, -6.8, 0.0], [-1.923, -2.72, 0.0], [-5.77, -8.159, 0.0], [-5.77, 2.72, 0.0], [-9.616, -2.72, 0.0], [-5.77, -2.72, 0.0], [-1.923, -4.08, 1.923], [-5.77, -9.519, 1.923], [-5.77, 1.36, 1.923], [-9.616, -4.08, 1.923], [-5.77, -4.08, 1.923], [0.0, 0.0, 1.923], [-3.846, -5.44, 1.923], [-7.693, -5.44, 1.923], [-7.693, 0.0, 1.923], [-3.846, 0.0, 1.923], [-7.693, 4.08, 3.846], [-3.846, -6.8, 3.846], [-7.693, -6.8, 3.846], [-7.693, -1.36, 3.846], [-3.846, -1.36, 3.846], [-9.616, -2.72, 3.846], [-1.923, -2.72, 3.846], [-5.77, -2.72, 3.846], [-5.77, 2.72, 3.846], [-5.77, -8.159, 3.846], [-9.601, -4.096, 5.75], [-1.923, -4.089, 5.775], [-5.778, -4.06, 5.774], [-5.781, 1.354, 5.781], [-5.764, -9.51, 5.794], [-7.696, -0.014, 5.798], [-0.0, 0.005, 5.776], [-3.835, 0.005, 5.78], [-7.684, -5.46, 5.773], [-3.862, -5.423, 5.749], [-3.845, -6.822, 7.629], [-9.619, -2.689, 7.626], [-7.71, -6.869, 7.674], [-5.743, -2.658, 7.679], [-7.731, 4.086, 7.702], [-1.897, -2.741, 7.707], [-3.792, -1.341, 7.72], [-5.822, 2.702, 7.72], [-5.76, -8.195, 7.769], [-7.692, -1.328, 7.779], [-7.741, -5.331, 9.419], [-5.713, -4.18, 9.444], [-9.732, -4.142, 9.435], [-3.733, -5.407, 9.474], [-3.841, 0.054, 9.635], [-5.764, 1.308, 9.637], [-0.06, -0.037, 9.667], [-1.873, -4.056, 9.677], [-5.768, -9.435, 9.827], [-7.696, -0.083, 9.84], [-7.772, -6.431, 11.417], [-9.862, -3.003, 11.424], [-5.692, -3.039, 11.429], [-3.585, -6.626, 11.429], [-5.517, 2.73, 11.47], [-4.075, -1.339, 11.482], [-7.773, -1.924, 11.474], [-5.732, -7.606, 11.477], [-7.588, 3.89, 11.493], [-2.038, -2.539, 11.487], [-8.155, -5.499, 13.526], [-5.361, -4.002, 13.522], [-2.858, -5.919, 13.539], [-10.668, -3.644, 13.536], [-2.119, 0.419, 13.535], [-7.566, 0.934, 13.538], [-4.876, -0.851, 13.588], [-4.814, 2.228, 13.609], [-2.374, -2.793, 13.682], [-7.329, 4.13, 13.695], [-7.877, -2.104, 13.689], [-5.699, -7.407, 13.688], [-7.157, -3.919, 15.107], [-9.984, -5.286, 15.135], [-4.641, -5.751, 15.119], [-4.25, -2.579, 15.156], [-3.923, 0.617, 15.176], [-9.741, -2.111, 15.155], [-1.697, -4.458, 15.171], [-4.862, -8.999, 15.168], [-7.518, -7.152, 15.17], [-6.764, -0.687, 15.179], [-6.565, 2.407, 15.206], [-1.416, -1.202, 15.217], [-5.344, -4.079, 16.738], [-5.65, -7.284, 16.744], [-7.877, -2.237, 16.744], [-8.191, -5.439, 16.76], [-2.811, -5.906, 16.761], [-4.973, -0.903, 16.783], [-10.75, -3.634, 16.773], [-2.44, -2.758, 16.78], [-7.586, 0.901, 16.803], [-4.72, 2.259, 16.798], [-7.254, 4.101, 16.791], [-2.122, 0.462, 16.805], [-3.943, 0.597, 18.388], [-6.526, 2.407, 18.395], [-6.819, -0.765, 18.384], [-7.145, -3.93, 18.361], [-7.473, -7.112, 18.37], [-1.387, -1.225, 18.391], [-1.72, -4.41, 18.386], [-9.713, -2.122, 18.366], [-10.023, -5.295, 18.372], [-4.27, -2.587, 18.377], [-4.604, -5.755, 18.363], [-4.895, -8.924, 18.378], [-2.118, 0.451, 19.988], [-4.696, 2.266, 19.984], [-5.005, -0.909, 19.997], [-5.326, -4.082, 19.984], [-5.653, -7.251, 19.978], [-7.256, 4.081, 19.989], [-7.592, 0.895, 19.996], [-7.887, -2.263, 19.979], [-8.207, -5.43, 19.976], [-2.452, -2.73, 19.994], [-2.778, -5.903, 19.986], [-10.769, -3.622, 19.98], [-3.934, 0.595, 21.593], [-6.525, 2.391, 21.592], [-6.83, -0.765, 21.606], [-7.136, -3.931, 21.592], [-7.482, -7.106, 21.575], [-1.386, -1.231, 21.601], [-1.725, -4.4, 21.609], [-9.701, -2.123, 21.588], [-10.034, -5.298, 21.58], [-4.267, -2.576, 21.611], [-4.589, -5.754, 21.595], [-4.902, -8.919, 21.582]]}}, {"contact_face": "(10-10)", "contact_strains_percent": [4.7, -2.9], "area_angstrom2": 62.8, "formula": "Mo30P31Si78", "electron_barrier_eV": 0.37, "hole_barrier_eV": 0.75, "interface_energy_J_per_m2": 1.37, "rough_electron_barriers_at_the_semiconductors_upper_and_lower_faces_from_the_field_in_its_middle_eV": [0.24, 0.5], "k_mesh": [4, 4, 1], "largest_force_eV_per_angstrom": 0.088, "relaxation_settled": true, "thickest_mixed_layer_angstrom": 0.5, "contact_atoms": 61, "contact_atoms_over_3.6_angstrom_from_the_semiconductors": 41, "structure_from_the_learned_potential": {"lattice_angstrom": [[3.846, 5.44, 0.0], [-7.693, 5.44, 0.0], [-0.984, 4.065, 39.138]], "species": ["P", "P", "P", "P", "P", "P", "Mo", "Mo", "Mo", "Mo", "Mo", "Mo", "P", "P", "P", "P", "P", "P", "Si", "Si", "Si", "Si", "Si", "Si", "Si", "Si", "Si", "Si", "Si", "Si", "Si", "Si", "Si", "Si", "Si", "Si", "Si", "Si", "Si", "Si", "Si", "Si", "Si", "Si", "Si", "Si", "Si", "Si", "Si", "Si", "Si", "Si", "Si", "Si", "Si", "Si", "Si", "Si", "Si", "Si", "Si", "Si", "Si", "Si", "Si", "Si", "Si", "Si", "Si", "Si", "Si", "Si", "Si", "Si", "Si", "Si", "Si", "Si", "Si", "Si", "Si", "Si", "Si", "Si", "Si", "Si", "Si", "Si", "Si", "Si", "P", "Si", "Si", "Si", "Si", "Si", "Si", "Mo", "Mo", "Mo", "Mo", "Mo", "Mo", "P", "P", "P", "P", "P", "P", "Mo", "Mo", "Mo", "Mo", "Mo", "Mo", "P", "P", "P", "P", "P", "P", "Mo", "Mo", "Mo", "Mo", "Mo", "Mo", "P", "P", "P", "P", "P", "P", "Mo", "Mo", "Mo", "Mo", "Mo", "Mo"], "cartesian_positions_angstrom": [[-0.642, 6.56, -16.486], [-5.11, 5.698, -16.486], [-2.571, 3.847, -16.479], [-3.182, 8.411, -16.48], [0.008, 2.041, -16.468], [1.932, 4.776, -16.467], [-6.05, 4.365, -14.728], [0.301, 7.887, -14.727], [0.972, 3.406, -14.713], [-1.603, 5.204, -14.707], [-4.144, 7.05, -14.705], [2.896, 6.127, -14.688], [-1.347, 2.883, -13.712], [-4.404, 9.37, -13.711], [-1.916, 7.48, -13.67], [-3.836, 4.772, -13.671], [-6.33, 6.708, -13.534], [0.579, 5.544, -13.533], [1.697, 2.464, -11.49], [0.25, 4.353, -11.49], [-1.902, 8.139, -11.495], [-3.844, 4.117, -11.495], [-1.728, 3.088, -11.483], [-4.018, 9.169, -11.483], [-1.805, 1.494, -9.675], [3.75, 5.322, -9.676], [-1.892, 6.776, -9.6], [-3.856, 5.478, -9.6], [-5.88, 6.66, -9.548], [0.132, 5.595, -9.547], [1.88, 2.666, -7.675], [0.058, 4.144, -7.677], [-1.921, 8.168, -7.699], [-1.862, 2.787, -7.705], [-3.834, 4.081, -7.701], [-3.893, 9.463, -7.708], [-1.921, 6.806, -5.773], [-5.782, 6.769, -5.752], [-1.899, 1.388, -5.788], [-3.841, 5.438, -5.772], [-0.016, -0.023, -5.787], [0.02, 5.475, -5.75], [-3.846, 4.08, -3.846], [-3.846, 9.519, -3.846], [0.0, 4.08, -3.846], [-1.923, 8.159, -3.846], [1.923, 2.72, -3.846], [-1.923, 2.72, -3.846], [-1.923, 6.8, -1.923], [-5.77, 6.8, -1.923], [-1.923, 1.36, -1.923], [-3.846, 5.44, -1.923], [0.0, 0.0, -1.923], [0.0, 5.44, -1.923], [-3.846, 4.08, 0.0], [-3.846, 9.519, 0.0], [0.0, 4.08, 0.0], [-1.923, 8.159, 0.0], [1.923, 2.72, 0.0], [-1.923, 2.72, 0.0], [-1.923, 6.8, 1.923], [-5.77, 6.8, 1.923], [-1.923, 1.36, 1.923], [-3.846, 5.44, 1.923], [0.0, 0.0, 1.923], [0.0, 5.44, 1.923], [-3.846, 4.08, 3.846], [-3.846, 9.519, 3.846], [0.0, 4.08, 3.846], [-1.923, 8.159, 3.846], [1.923, 2.72, 3.846], [-1.923, 2.72, 3.846], [-1.946, 6.767, 5.797], [-5.782, 6.795, 5.734], [-1.899, 1.382, 5.78], [-3.88, 5.414, 5.782], [0.004, 0.001, 5.736], [0.015, 5.467, 5.798], [-3.846, 9.468, 7.601], [1.91, 2.762, 7.602], [-3.891, 3.987, 7.672], [-1.894, 2.805, 7.672], [0.024, 4.168, 7.774], [-1.961, 8.061, 7.775], [-0.027, 0.11, 9.338], [-5.758, 6.678, 9.339], [-1.784, 1.592, 9.63], [-4.0, 5.193, 9.633], [0.474, 5.346, 9.839], [-2.414, 6.882, 9.841], [-0.969, 6.114, 11.394], [-3.795, 10.286, 11.511], [-5.834, 7.394, 11.508], [1.562, 4.298, 11.571], [-3.504, 7.938, 11.569], [-1.572, 2.389, 11.9], [-4.209, 4.397, 11.902], [0.019, 7.527, 13.324], [-1.956, 4.709, 13.328], [0.588, 2.914, 13.441], [-2.527, 9.319, 13.442], [2.544, 5.673, 13.46], [-4.482, 6.558, 13.461], [0.286, 5.216, 14.278], [-2.226, 7.012, 14.279], [-6.741, 6.116, 14.328], [-4.818, 8.834, 14.345], [-1.651, 2.501, 14.391], [-4.139, 4.29, 14.392], [-3.85, 10.2, 16.178], [-5.782, 7.471, 16.178], [-1.282, 8.363, 16.19], [-0.658, 3.867, 16.19], [1.25, 6.566, 16.193], [-3.19, 5.664, 16.193], [-0.338, 1.586, 17.112], [-5.453, 5.203, 17.112], [-2.896, 3.395, 17.133], [1.592, 4.3, 17.106], [-3.536, 7.93, 17.106], [-0.972, 6.115, 17.125], [-0.011, 7.472, 18.961], [2.553, 5.662, 18.948], [-2.573, 9.286, 18.948], [-1.931, 4.756, 18.961], [0.631, 2.945, 18.946], [-4.495, 6.567, 18.946], [-1.612, 2.489, 19.891], [-6.743, 6.116, 19.881], [-4.182, 4.299, 19.891], [0.312, 5.21, 19.89], [-4.82, 8.834, 19.882], [-2.259, 7.02, 19.891], [-1.297, 8.373, 21.739], [1.273, 6.576, 21.739], [-3.858, 10.195, 21.732], [-3.22, 5.653, 21.737], [-0.649, 3.856, 21.737], [-5.782, 7.475, 21.733]]}, "structure_relaxed_in_r2scan": {"lattice_angstrom": [[3.846, 5.44, 0.0], [-7.693, 5.44, 0.0], [-0.974, 4.074, 39.186]], "species": ["P", "P", "P", "P", "P", "P", "Mo", "Mo", "Mo", "Mo", "Mo", "Mo", "P", "P", "P", "P", "P", "P", "Si", "Si", "Si", "Si", "Si", "Si", "Si", "Si", "Si", "Si", "Si", "Si", "Si", "Si", "Si", "Si", "Si", "Si", "Si", "Si", "Si", "Si", "Si", "Si", "Si", "Si", "Si", "Si", "Si", "Si", "Si", "Si", "Si", "Si", "Si", "Si", "Si", "Si", "Si", "Si", "Si", "Si", "Si", "Si", "Si", "Si", "Si", "Si", "Si", "Si", "Si", "Si", "Si", "Si", "Si", "Si", "Si", "Si", "Si", "Si", "Si", "Si", "Si", "Si", "Si", "Si", "Si", "Si", "Si", "Si", "Si", "Si", "P", "Si", "Si", "Si", "Si", "Si", "Si", "Mo", "Mo", "Mo", "Mo", "Mo", "Mo", "P", "P", "P", "P", "P", "P", "Mo", "Mo", "Mo", "Mo", "Mo", "Mo", "P", "P", "P", "P", "P", "P", "Mo", "Mo", "Mo", "Mo", "Mo", "Mo", "P", "P", "P", "P", "P", "P", "Mo", "Mo", "Mo", "Mo", "Mo", "Mo"], "cartesian_positions_angstrom": [[-0.637, 6.557, -16.507], [-5.121, 5.687, -16.506], [-2.574, 3.843, -16.504], [-3.183, 8.403, -16.504], [0.008, 2.034, -16.494], [1.928, 4.771, -16.495], [-6.046, 4.351, -14.762], [0.288, 7.892, -14.763], [0.968, 3.403, -14.747], [-1.605, 5.204, -14.746], [-4.152, 7.041, -14.746], [2.89, 6.123, -14.735], [-1.345, 2.885, -13.716], [-4.412, 9.36, -13.718], [-1.924, 7.462, -13.651], [-3.834, 4.784, -13.652], [-6.339, 6.699, -13.492], [0.58, 5.547, -13.493], [1.714, 2.466, -11.492], [0.22, 4.341, -11.492], [-1.908, 8.14, -11.486], [-3.851, 4.104, -11.486], [-1.744, 3.053, -11.479], [-4.015, 9.192, -11.481], [-1.819, 1.48, -9.671], [3.751, 5.324, -9.671], [-1.899, 6.77, -9.598], [-3.863, 5.473, -9.598], [-5.878, 6.67, -9.542], [0.116, 5.574, -9.541], [1.878, 2.663, -7.668], [0.051, 4.138, -7.669], [-1.927, 8.164, -7.707], [-1.869, 2.779, -7.713], [-3.837, 4.078, -7.708], [-3.895, 9.462, -7.714], [-1.924, 6.808, -5.775], [-5.784, 6.768, -5.748], [-1.901, 1.388, -5.788], [-3.842, 5.432, -5.775], [-0.018, -0.028, -5.789], [0.018, 5.472, -5.748], [-3.846, 4.08, -3.846], [-3.846, 9.519, -3.846], [0.0, 4.08, -3.846], [-1.923, 8.159, -3.846], [1.923, 2.72, -3.846], [-1.923, 2.72, -3.846], [-1.923, 6.8, -1.923], [-5.77, 6.8, -1.923], [-1.923, 1.36, -1.923], [-3.846, 5.44, -1.923], [0.0, 0.0, -1.923], [0.0, 5.44, -1.923], [-3.846, 4.08, 0.0], [-3.846, 9.519, 0.0], [0.0, 4.08, 0.0], [-1.923, 8.159, 0.0], [1.923, 2.72, 0.0], [-1.923, 2.72, 0.0], [-1.923, 6.8, 1.923], [-5.77, 6.8, 1.923], [-1.923, 1.36, 1.923], [-3.846, 5.44, 1.923], [0.0, 0.0, 1.923], [0.0, 5.44, 1.923], [-3.846, 4.08, 3.846], [-3.846, 9.519, 3.846], [0.0, 4.08, 3.846], [-1.923, 8.159, 3.846], [1.923, 2.72, 3.846], [-1.923, 2.72, 3.846], [-1.943, 6.771, 5.799], [-5.775, 6.79, 5.725], [-1.899, 1.388, 5.784], [-3.873, 5.41, 5.785], [0.003, 0.008, 5.726], [0.017, 5.466, 5.801], [-3.844, 9.467, 7.569], [1.917, 2.768, 7.57], [-3.885, 3.993, 7.68], [-1.89, 2.802, 7.681], [0.031, 4.17, 7.777], [-1.959, 8.064, 7.777], [-0.024, 0.106, 9.297], [-5.753, 6.688, 9.297], [-1.79, 1.584, 9.641], [-3.987, 5.211, 9.64], [0.516, 5.29, 9.864], [-2.447, 6.944, 9.864], [-0.966, 6.116, 11.37], [-3.674, 10.477, 11.532], [-5.951, 7.196, 11.532], [1.757, 4.153, 11.481], [-3.689, 8.081, 11.48], [-1.572, 2.416, 11.903], [-4.207, 4.378, 11.902], [0.019, 7.519, 13.322], [-1.952, 4.713, 13.321], [0.613, 2.918, 13.44], [-2.545, 9.315, 13.438], [2.557, 5.669, 13.46], [-4.49, 6.564, 13.461], [0.302, 5.211, 14.296], [-2.235, 7.022, 14.296], [-6.736, 6.116, 14.355], [-4.812, 8.836, 14.371], [-1.638, 2.504, 14.373], [-4.141, 4.288, 14.372], [-3.85, 10.198, 16.203], [-5.776, 7.474, 16.202], [-1.273, 8.381, 16.19], [-0.662, 3.85, 16.19], [1.269, 6.587, 16.191], [-3.202, 5.646, 16.191], [-0.33, 1.586, 17.126], [-5.451, 5.205, 17.125], [-2.891, 3.396, 17.14], [1.591, 4.309, 17.119], [-3.524, 7.925, 17.119], [-0.967, 6.116, 17.118], [-0.005, 7.477, 18.978], [2.56, 5.665, 18.966], [-2.569, 9.288, 18.965], [-1.929, 4.755, 18.974], [0.632, 2.944, 18.963], [-4.492, 6.569, 18.963], [-1.607, 2.491, 19.905], [-6.735, 6.116, 19.898], [-4.176, 4.303, 19.902], [0.315, 5.212, 19.899], [-4.816, 8.836, 19.895], [-2.249, 7.02, 19.903], [-1.285, 8.38, 21.747], [1.271, 6.572, 21.746], [-3.854, 10.196, 21.745], [-3.208, 5.657, 21.745], [-0.65, 3.857, 21.744], [-5.775, 7.477, 21.742]]}}, {"contact_face": "(10-11)", "contact_strains_percent": [3.9, -2.1], "area_angstrom2": 83.7, "formula": "Mo42P41Si112", "electron_barrier_eV": 0.63, "hole_barrier_eV": 0.49, "interface_energy_J_per_m2": 1.38, "rough_electron_barriers_at_the_semiconductors_upper_and_lower_faces_from_the_field_in_its_middle_eV": [0.58, 0.69], "k_mesh": [4, 2, 1], "largest_force_eV_per_angstrom": 0.313, "relaxation_settled": true, "thickest_mixed_layer_angstrom": 0.0, "contact_atoms": 83, "contact_atoms_over_3.6_angstrom_from_the_semiconductors": 54, "structure_from_the_learned_potential": {"lattice_angstrom": [[3.846, 5.44, 0.0], [-11.539, 5.44, 0.0], [0.955, -3.091, 41.474]], "species": ["P", "P", "P", "P", "P", "P", "Mo", "Mo", "Mo", "Mo", "Mo", "Mo", "P", "P", "P", "P", "P", "P", "Mo", "Mo", "Mo", "Mo", "Mo", "Mo", "Si", "Si", "Si", "Si", "Si", "Si", "Si", "Si", "Si", "Si", "Si", "Si", "Si", "Si", "Si", "Si", "Si", "Si", "Si", "Si", "Si", "Si", "Si", "Si", "Si", "Si", "Si", "Si", "Si", "Si", "Si", "Si", "Si", "Si", "Si", "Si", "Si", "Si", "Si", "Si", "Si", "Si", "Si", "Si", "Si", "Si", "Si", "Si", "Si", "Si", "Si", "Si", "Si", "Si", "Si", "Si", "Si", "Si", "Si", "Si", "Si", "Si", "Si", "Si", "Si", "Si", "Si", "Si", "Si", "Si", "Si", "Si", "Si", "Si", "Si", "Si", "Si", "Si", "Si", "Si", "Si", "Si", "Si", "Si", "Si", "Si", "Si", "Si", "Si", "Si", "Si", "Si", "Si", "Si", "Si", "Si", "Si", "Si", "Si", "Si", "Si", "Si", "Si", "Si", "Si", "Si", "Si", "Si", "Si", "Si", "Si", "Si", "P", "P", "P", "P", "P", "Mo", "Mo", "Mo", "Mo", "Mo", "Mo", "P", "P", "P", "P", "P", "P", "Mo", "Mo", "Mo", "Mo", "Mo", "Mo", "P", "P", "P", "P", "P", "P", "Mo", "Mo", "Mo", "Mo", "Mo", "Mo", "P", "P", "P", "P", "P", "P", "Mo", "Mo", "Mo", "Mo", "Mo", "Mo", "P", "P", "P", "P", "P", "P", "Mo", "Mo", "Mo", "Mo", "Mo", "Mo"], "cartesian_positions_angstrom": [[1.219, 5.34, -15.914], [-3.258, 6.25, -15.888], [-0.709, 2.633, -15.894], [-7.75, 7.142, -15.879], [-5.812, 9.864, -15.863], [-5.181, 3.536, -15.846], [-0.139, 0.294, -15.539], [1.751, 2.985, -15.53], [-0.805, 6.641, -15.515], [-5.302, 7.531, -15.504], [-7.211, 4.816, -15.485], [-2.722, 3.913, -15.488], [-8.306, 9.458, -13.795], [-3.856, 8.537, -13.635], [-3.199, 2.267, -13.643], [-10.204, 6.757, -13.654], [-1.209, 5.002, -13.636], [-5.735, 5.927, -13.588], [1.265, 5.388, -13.541], [-3.282, 6.219, -13.469], [-0.698, 2.573, -13.452], [-7.811, 7.116, -13.416], [-5.882, 9.841, -13.394], [-5.252, 3.587, -13.37], [-0.32, 0.283, -12.173], [-7.514, 4.905, -12.027], [-2.164, 7.446, -11.683], [-3.627, 4.496, -11.604], [0.634, 3.935, -11.594], [-6.607, 8.295, -11.471], [-1.818, 3.0, -11.311], [-8.973, 8.01, -11.279], [-0.051, 0.131, -9.768], [0.069, 5.339, -9.684], [-7.58, 5.355, -9.654], [-5.827, 6.931, -9.656], [-3.94, 5.513, -9.545], [-1.906, 6.678, -9.529], [-1.965, 1.463, -9.54], [-9.517, 6.653, -9.512], [-7.723, 9.57, -7.805], [-7.642, 4.012, -7.731], [-3.88, 4.116, -7.659], [0.03, 4.056, -7.696], [-5.721, 2.673, -7.668], [-9.588, 8.128, -7.682], [-5.798, 8.214, -7.707], [-1.948, 2.776, -7.626], [-5.786, 6.829, -5.784], [-1.911, 6.773, -5.749], [-9.598, 6.786, -5.76], [-1.923, 1.365, -5.753], [-7.676, 5.419, -5.803], [-3.867, 5.464, -5.747], [-11.542, 5.443, -5.811], [0.017, 5.427, -5.773], [-7.693, 4.08, -3.846], [-3.846, 4.08, -3.846], [-7.693, 9.519, -3.846], [0.0, 4.08, -3.846], [-5.77, 8.159, -3.846], [-5.77, 2.72, -3.846], [-9.616, 8.159, -3.846], [-1.923, 2.72, -3.846], [-5.77, 6.8, -1.923], [-1.923, 6.8, -1.923], [-9.616, 6.8, -1.923], [-1.923, 1.36, -1.923], [-7.693, 5.44, -1.923], [-3.846, 5.44, -1.923], [-11.539, 5.44, -1.923], [0.0, 5.44, -1.923], [-7.693, 4.08, 0.0], [-3.846, 4.08, 0.0], [-7.693, 9.519, 0.0], [0.0, 4.08, 0.0], [-5.77, 8.159, 0.0], [-5.77, 2.72, 0.0], [-9.616, 8.159, 0.0], [-1.923, 2.72, 0.0], [-5.77, 6.8, 1.923], [-1.923, 6.8, 1.923], [-9.616, 6.8, 1.923], [-1.923, 1.36, 1.923], [-7.693, 5.44, 1.923], [-3.846, 5.44, 1.923], [-11.539, 5.44, 1.923], [0.0, 5.44, 1.923], [-7.693, 4.08, 3.846], [-3.846, 4.08, 3.846], [-7.693, 9.519, 3.846], [0.0, 4.08, 3.846], [-5.77, 8.159, 3.846], [-5.77, 2.72, 3.846], [-9.616, 8.159, 3.846], [-1.923, 2.72, 3.846], [-5.774, 6.798, 5.77], [-1.927, 6.795, 5.774], [-9.61, 6.803, 5.787], [-1.93, 1.358, 5.766], [-7.695, 5.432, 5.778], [-3.856, 5.441, 5.772], [-11.537, 5.444, 5.768], [-0.003, 5.435, 5.761], [-0.01, 4.059, 7.666], [-1.958, 2.737, 7.672], [-7.675, 9.522, 7.687], [-7.693, 4.059, 7.698], [-3.874, 4.098, 7.705], [-5.769, 8.138, 7.706], [-1.927, 8.142, 7.711], [-9.6, 8.165, 7.724], [-0.014, 0.063, 9.559], [-1.966, 1.356, 9.565], [-0.022, 5.398, 9.582], [-7.677, 5.422, 9.618], [-1.931, 6.777, 9.643], [-9.577, 6.788, 9.658], [-5.795, 6.813, 9.665], [-3.852, 5.409, 9.675], [-0.0, 3.91, 11.413], [-5.95, 8.306, 11.506], [-7.748, 4.022, 11.506], [-9.518, 8.22, 11.542], [-7.812, 9.831, 11.594], [-3.792, 3.992, 11.6], [-1.927, 8.116, 11.603], [-1.876, 2.494, 11.617], [-1.116, 0.672, 13.189], [0.344, 5.286, 13.237], [-3.793, 5.678, 13.26], [-1.456, 6.792, 13.534], [-5.615, 7.249, 13.551], [-8.08, 4.896, 13.626], [-9.519, 7.841, 13.887], [-9.877, 5.81, 14.94], [-0.801, 4.143, 15.002], [-7.725, 8.8, 15.056], [-5.195, 5.012, 15.094], [-2.679, 1.555, 15.194], [-3.247, 7.818, 15.238], [-7.237, 6.388, 15.386], [-0.264, 1.826, 15.4], [1.681, 4.594, 15.413], [-5.307, 9.011, 15.48], [-2.77, 5.499, 15.578], [-4.745, 2.713, 15.622], [3.17, 5.618, 17.176], [1.257, 2.887, 17.179], [-7.724, 4.723, 17.211], [-3.206, 3.797, 17.262], [-5.795, 7.388, 17.258], [-1.312, 6.514, 17.304], [-7.84, 8.711, 17.524], [-9.77, 5.987, 17.528], [-0.761, 4.183, 17.555], [-5.275, 5.076, 17.582], [-2.706, 1.458, 17.617], [-3.36, 7.816, 17.638], [0.676, 5.214, 19.32], [-1.234, 2.517, 19.307], [-5.728, 3.42, 19.343], [-6.379, 9.763, 19.28], [-3.818, 6.124, 19.343], [-8.308, 7.035, 19.282], [3.139, 5.607, 19.65], [1.218, 2.884, 19.652], [-3.27, 3.797, 19.701], [-7.766, 4.705, 19.674], [-1.352, 6.516, 19.715], [-5.853, 7.423, 19.684], [2.674, 3.934, 21.386], [0.747, 1.211, 21.387], [-3.73, 2.117, 21.429], [-4.375, 8.467, 21.412], [-1.811, 4.836, 21.431], [-6.304, 5.743, 21.417], [-6.407, 9.753, 21.751], [-8.337, 7.032, 21.754], [-1.279, 2.499, 21.774], [-5.765, 3.408, 21.789], [0.645, 5.219, 21.777], [-3.848, 6.129, 21.789], [-6.867, 8.079, 23.491], [-8.795, 5.356, 23.498], [-1.743, 0.826, 23.524], [-2.381, 7.173, 23.536], [0.183, 3.548, 23.514], [-4.303, 4.452, 23.528], [-4.415, 8.456, 23.865], [-6.337, 5.743, 23.868], [0.71, 1.208, 23.85], [-3.777, 2.112, 23.877], [2.642, 3.928, 23.845], [-1.848, 4.841, 23.875]]}, "structure_relaxed_in_r2scan": {"lattice_angstrom": [[3.846, 5.44, 0.0], [-11.539, 5.44, 0.0], [0.906, -3.116, 41.433]], "species": ["P", "P", "P", "P", "P", "P", "Mo", "Mo", "Mo", "Mo", "Mo", "Mo", "P", "P", "P", "P", "P", "P", "Mo", "Mo", "Mo", "Mo", "Mo", "Mo", "Si", "Si", "Si", "Si", "Si", "Si", "Si", "Si", "Si", "Si", "Si", "Si", "Si", "Si", "Si", "Si", "Si", "Si", "Si", "Si", "Si", "Si", "Si", "Si", "Si", "Si", "Si", "Si", "Si", "Si", "Si", "Si", "Si", "Si", "Si", "Si", "Si", "Si", "Si", "Si", "Si", "Si", "Si", "Si", "Si", "Si", "Si", "Si", "Si", "Si", "Si", "Si", "Si", "Si", "Si", "Si", "Si", "Si", "Si", "Si", "Si", "Si", "Si", "Si", "Si", "Si", "Si", "Si", "Si", "Si", "Si", "Si", "Si", "Si", "Si", "Si", "Si", "Si", "Si", "Si", "Si", "Si", "Si", "Si", "Si", "Si", "Si", "Si", "Si", "Si", "Si", "Si", "Si", "Si", "Si", "Si", "Si", "Si", "Si", "Si", "Si", "Si", "Si", "Si", "Si", "Si", "Si", "Si", "Si", "Si", "Si", "Si", "P", "P", "P", "P", "P", "Mo", "Mo", "Mo", "Mo", "Mo", "Mo", "P", "P", "P", "P", "P", "P", "Mo", "Mo", "Mo", "Mo", "Mo", "Mo", "P", "P", "P", "P", "P", "P", "Mo", "Mo", "Mo", "Mo", "Mo", "Mo", "P", "P", "P", "P", "P", "P", "Mo", "Mo", "Mo", "Mo", "Mo", "Mo", "P", "P", "P", "P", "P", "P", "Mo", "Mo", "Mo", "Mo", "Mo", "Mo"], "cartesian_positions_angstrom": [[1.226, 5.322, -15.892], [-3.263, 6.231, -15.876], [-0.724, 2.622, -15.867], [-7.757, 7.138, -15.859], [-5.817, 9.845, -15.854], [-5.209, 3.531, -15.842], [-0.139, 0.291, -15.502], [1.743, 2.962, -15.495], [-0.808, 6.63, -15.491], [-5.31, 7.511, -15.47], [-7.244, 4.81, -15.433], [-2.739, 3.887, -15.456], [-8.302, 9.448, -13.806], [-3.854, 8.506, -13.609], [-3.226, 2.231, -13.622], [-10.224, 6.737, -13.631], [-1.203, 4.974, -13.667], [-5.746, 5.901, -13.571], [1.272, 5.378, -13.532], [-3.278, 6.197, -13.464], [-0.71, 2.53, -13.423], [-7.818, 7.075, -13.412], [-5.864, 9.828, -13.407], [-5.266, 3.563, -13.37], [-0.271, 0.207, -12.126], [-7.529, 4.896, -12.006], [-2.205, 7.422, -11.692], [-3.64, 4.505, -11.605], [0.642, 3.916, -11.602], [-6.596, 8.276, -11.491], [-1.847, 3.01, -11.306], [-8.957, 8.004, -11.274], [-0.057, 0.137, -9.727], [0.053, 5.334, -9.699], [-7.59, 5.345, -9.635], [-5.83, 6.924, -9.653], [-3.957, 5.492, -9.545], [-1.925, 6.67, -9.519], [-1.976, 1.458, -9.535], [-9.516, 6.658, -9.504], [-7.723, 9.567, -7.799], [-7.645, 4.001, -7.716], [-3.893, 4.111, -7.647], [0.027, 4.052, -7.705], [-5.726, 2.661, -7.654], [-9.586, 8.128, -7.674], [-5.803, 8.207, -7.707], [-1.96, 2.78, -7.622], [-5.791, 6.83, -5.784], [-1.912, 6.765, -5.742], [-9.602, 6.786, -5.758], [-1.923, 1.366, -5.753], [-7.68, 5.417, -5.801], [-3.874, 5.463, -5.744], [-11.544, 5.44, -5.813], [0.017, 5.421, -5.778], [-7.693, 4.08, -3.846], [-3.846, 4.08, -3.846], [-7.693, 9.519, -3.846], [0.0, 4.08, -3.846], [-5.77, 8.159, -3.846], [-5.77, 2.72, -3.846], [-9.616, 8.159, -3.846], [-1.923, 2.72, -3.846], [-5.77, 6.8, -1.923], [-1.923, 6.8, -1.923], [-9.616, 6.8, -1.923], [-1.923, 1.36, -1.923], [-7.693, 5.44, -1.923], [-3.846, 5.44, -1.923], [-11.539, 5.44, -1.923], [0.0, 5.44, -1.923], [-7.693, 4.08, 0.0], [-3.846, 4.08, 0.0], [-7.693, 9.519, 0.0], [0.0, 4.08, 0.0], [-5.77, 8.159, 0.0], [-5.77, 2.72, 0.0], [-9.616, 8.159, 0.0], [-1.923, 2.72, 0.0], [-5.77, 6.8, 1.923], [-1.923, 6.8, 1.923], [-9.616, 6.8, 1.923], [-1.923, 1.36, 1.923], [-7.693, 5.44, 1.923], [-3.846, 5.44, 1.923], [-11.539, 5.44, 1.923], [0.0, 5.44, 1.923], [-7.693, 4.08, 3.846], [-3.846, 4.08, 3.846], [-7.693, 9.519, 3.846], [0.0, 4.08, 3.846], [-5.77, 8.159, 3.846], [-5.77, 2.72, 3.846], [-9.616, 8.159, 3.846], [-1.923, 2.72, 3.846], [-5.765, 6.808, 5.774], [-1.913, 6.803, 5.775], [-9.598, 6.808, 5.79], [-1.911, 1.371, 5.76], [-7.684, 5.434, 5.784], [-3.848, 5.452, 5.763], [-11.524, 5.444, 5.768], [0.018, 5.448, 5.75], [0.029, 4.089, 7.659], [-1.926, 2.781, 7.639], [-7.657, 9.527, 7.689], [-7.672, 4.074, 7.72], [-3.86, 4.121, 7.696], [-5.748, 8.146, 7.715], [-1.91, 8.156, 7.709], [-9.58, 8.164, 7.734], [0.003, 0.07, 9.554], [-1.905, 1.429, 9.526], [0.042, 5.478, 9.542], [-7.637, 5.418, 9.665], [-1.903, 6.792, 9.636], [-9.549, 6.776, 9.667], [-5.771, 6.843, 9.686], [-3.831, 5.427, 9.667], [0.072, 4.025, 11.361], [-5.927, 8.35, 11.542], [-7.681, 4.011, 11.574], [-9.515, 8.241, 11.526], [-7.802, 9.873, 11.61], [-3.757, 4.004, 11.588], [-1.876, 8.074, 11.621], [-1.777, 2.617, 11.533], [-1.1, 0.846, 13.051], [0.523, 5.342, 13.213], [-3.804, 5.686, 13.258], [-1.371, 6.742, 13.562], [-5.635, 7.218, 13.548], [-7.915, 4.78, 13.782], [-9.816, 7.953, 13.861], [-9.754, 5.811, 14.985], [-0.818, 4.081, 15.043], [-7.807, 8.731, 15.052], [-5.169, 4.977, 15.101], [-2.694, 1.498, 15.191], [-3.281, 7.802, 15.212], [-7.155, 6.417, 15.454], [-0.273, 1.758, 15.397], [1.616, 4.521, 15.484], [-5.393, 8.893, 15.489], [-2.748, 5.484, 15.566], [-4.773, 2.671, 15.632], [3.145, 5.585, 17.183], [1.225, 2.854, 17.197], [-7.734, 4.69, 17.206], [-3.233, 3.785, 17.252], [-5.83, 7.384, 17.292], [-1.345, 6.493, 17.301], [-7.887, 8.659, 17.539], [-9.788, 5.951, 17.528], [-0.807, 4.129, 17.564], [-5.3, 5.048, 17.579], [-2.736, 1.44, 17.616], [-3.382, 7.787, 17.627], [0.634, 5.188, 19.304], [-1.281, 2.484, 19.305], [-5.759, 3.392, 19.333], [-6.419, 9.738, 19.274], [-3.864, 6.102, 19.332], [-8.35, 6.999, 19.284], [3.103, 5.578, 19.658], [1.173, 2.848, 19.656], [-3.307, 3.772, 19.696], [-7.805, 4.667, 19.665], [-1.396, 6.473, 19.708], [-5.893, 7.394, 19.694], [2.646, 3.895, 21.386], [0.715, 1.175, 21.393], [-3.763, 2.079, 21.415], [-4.404, 8.43, 21.412], [-1.849, 4.798, 21.424], [-6.342, 5.701, 21.411], [-6.439, 9.716, 21.738], [-8.375, 6.993, 21.747], [-1.313, 2.462, 21.763], [-5.806, 3.37, 21.778], [0.612, 5.171, 21.756], [-3.89, 6.088, 21.778], [-6.91, 8.046, 23.482], [-8.839, 5.322, 23.493], [-1.786, 0.788, 23.51], [-2.417, 7.135, 23.542], [0.144, 3.516, 23.506], [-4.345, 4.416, 23.526], [-4.462, 8.418, 23.85], [-6.386, 5.703, 23.851], [0.659, 1.17, 23.85], [-3.819, 2.075, 23.86], [2.594, 3.886, 23.836], [-1.901, 4.794, 23.865]]}}], "notes_on_the_results": {"notes": ["at electron barriers under 0.11 eV the Fermi level is inside r²SCAN's own conduction band, whose electrons may hold the barrier up", "the search could add or remove atoms at the chemical potentials given, as if from a reservoir, and the interface energy includes what that gained; had the two crystals been their only source, with pure elements left over, the same cells would give 1.75 J/m², or less if those elements reacted in turn"]}, "run_times": ["structure search with the learned potential PET-MAD, 8 runs (138 to 238 atoms): 498 to 1,142 s each on 16 vCPUs (AMD EPYC).", "r²SCAN relaxation in our DFT code, 4 runs (138 to 238 atoms): 77 to 336 s each on 16 vCPUs (AMD EPYC, Intel Xeon).", "r²SCAN single point in our DFT code (138 atoms): 443 s on 16 vCPUs (AMD EPYC).", "r²SCAN single point in our DFT code, 3 runs (139 to 238 atoms): 112 to 427 s each on 16 vCPUs (AMD EPYC, Intel Xeon)."]}